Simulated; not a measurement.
{"formula": "BaHfF6", "space_group": "Fm-3m", "property": "refractive index and optical absorption", "method": {"name": "r²SCAN by independent particles, moved to HSE06's gap, without excitons, local fields, phonons or spin–orbit coupling", "program": "dft", "known_error": "In our tests on 54 crystals with direct gaps over 1.2 eV, it missed the refractive index measured below the gap by 3% on average, while Abbe numbers were about a quarter too high, and absorption near the edge was often only half the measured."}, "notes": ["The onsets rest on HSE06's gap, which is too narrow in such halides, and leave out excitons, which lower a real edge and so take back part of that error. In our tests on five, that gap lay from 1.5 eV under the measured edge of absorption to 0.3 above it.", "The remaining notes are on the crystal's structure and ground state.", "The gap of a halide in r²SCAN is typically 25 to 35% too narrow, by our tests."], "structure": {"cell": {"a": 9.202}, "sites": [["Ba", "4a", 0, 0, 0], ["Hf", "4b", 0.5, 0.5, 0.5], ["F", "24e", 0.2822, 0, 0]], "relaxed_in": "r²SCAN", "starting_structure": "a calculated one from the Open Quantum Materials Database"}, "values": {"refractive_index_at_long_wavelengths": 1.36, "electronic_permittivity": 1.84, "refractive_index_at_589_nm": 1.36, "abbe_number": 84, "onset_of_direct_absorption_at_1_per_μm_eV": 9.46, "onset_above_band_gap_eV": 0.34, "onset_of_direct_absorption_at_10_per_μm_eV": 10.09, "direct_absorption_at_589_nm_per_μm": 0, "efficiency_of_an_ideal_solar_cell_0.5_μm_thick_by_direct_absorption_percent": 0.0}, "ground_state": {"method": "r²SCAN", "program": "dft", "energy_above_hull_meV_per_atom": 74, "magnetic_order": "none"}, "notes_on_the_results": {"notes": ["Every transition is moved up by 1.17 eV, which makes the least direct gap 9.11 eV, as in HSE06. That is also its band gap.", "The transition across r²SCAN's least direct gap, at Γ, is forbidden or nearly so: its Kane energy 2|p|²/m is under 0.01 eV. The first transition at that point whose mean Kane energy is 1 eV or more lies 0.33 eV higher.", "Direct absorption that is under 1 per μm, but can still matter in a thick piece, begins at the least direct gap of 9.11 eV.", "Up to 16 eV, the mean ε₂, smoothed by 0.1 eV, has peaks of 5.4 at 10.5 eV, 1.1 at 12.0 eV, 2.5 at 13.1 eV and 1.2 at 15.2 eV.", "The remaining notes are on the crystal's structure and ground state.", "The crystal lies 74 meV per atom above another structure of this formula, one built by analogy with a form of BaZrF₆, in space group P2_1/c."]}, "run_times": {"this_property": ["HSE06 single point with band energies (8 atoms, 3×3×3 k-mesh, bands at 3 k-points): 12 s on 16 vCPUs (Intel Xeon).", "r²SCAN single point with independent-particle optics (8 atoms, 5×5×5 k-mesh, 94 bands, k·p interpolation between the k-points): 28 s on 4 vCPUs (Intel Xeon).", "r²SCAN single point with independent-particle optics (8 atoms, 5×5×5 k-mesh, 1 k-point for the optics, 39 empty bands): 8 s on 4 vCPUs (Intel Xeon).", "Together these used 5.6 vCPU-minutes."]}}